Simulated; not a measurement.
{"formula": "RhSn4", "space_group": "Ccce", "property": "Mössbauer parameters", "of": {"nucleus": "119Sn"}, "method": {"name": "r²SCAN", "program": "dft", "known_error": "In our tests its isomer shifts missed 27 measured ones by 0.12 mm/s on average, and its splittings were typically a quarter off, and too large for tin(II)."}, "notes": ["The parameters are for atoms at rest. Velocities are for the γ ray of 23.87 keV. The splitting has the sign of eQVzz, for the excited level's tabulated quadrupole moment Q of −132 mb (Stone, IAEA, INDC(NDS)-0833, 2021).", "The isomer shift is against CaSnO₃ or SnO₂, from the density at the nucleus by a straight line that is fitted to the measured shifts of 27 sites. How well it ranks similar crystals hasn't been tested.", "Spin–orbit coupling is left out, which can move the gradients at and beside Sn. In our tests it moved some heavy elements' by next to nothing, and Bi's in Bi₂Se₃ by over half.", "The remaining notes are on the crystal's structure and ground state.", "r²SCAN puts grey tin, the reference for Sn, about 0.1 eV per atom too far below white tin, the metal (against the real difference in Mehl et al., arXiv:2010.07168). So a metal's formation energy can be about 0.1 eV too high for each Sn atom, as our fit to measured intermetallics also finds, with a wide scatter. That changes its energy above the hull only where elemental Sn is a competing phase."], "caution": "The crystal's structure or ground state is in some doubt; see the notes after the results.", "structure": {"origin_choice": 2, "cell": {"a": 6.309, "b": 11.713, "c": 6.29}, "sites": [["Rh", "4a", 0, 0.25, 0.25], ["Sn", "16i", 0.1821, 0.1223, 0.5695]], "relaxed_in": "r²SCAN", "starting_structure": "a calculated one from the Open Quantum Materials Database"}, "values": {"sites": {"Sn": {"isomer_shift_mm_per_s": 2.28, "quadrupole_splitting_mm_per_s": -0.99, "Vzz_1e21_V_per_m2": 11.0, "asymmetry": 0.73, "Vzz_axis": "at 82° to its shortest bond (to Rh)"}}}, "ground_state": {"method": "r²SCAN", "program": "dft", "energy_above_hull_meV_per_atom": 41, "magnetic_order": "none"}, "notes_on_the_results": {"notes": ["By Löwdin's projections, Sn's valence shell holds 1.51 s and 2.45 p electrons, of which the p orbital along the axis of Vzz holds 0.76 electrons, and the two across it 0.85 each on average. These counts move charge from anions to cations, so they compare only between sites with like neighbours, and to about 0.03 electron. In our tests an imbalance of under 0.2 electron followed the gradient poorly. In a few test crystals an s electron was worth about +3.6 mm/s of shift, and a p electron −0.4.", "The remaining notes are on the crystal's structure and ground state.", "Another structure of this formula, one from the Materials Project in space group P3_121, lies 16 meV per atom below the crystal."]}, "run_times": {"this_property": ["r²SCAN single point with electric field gradients, 2 runs (10 atoms): 18 s (800 k-points) and 40 s (1,800 k-points) on 16 vCPUs (Intel Xeon).", "r²SCAN single point (10 atoms, 448 k-points): 63 s on 4 vCPUs (Intel Xeon).", "Together these used 20 vCPU-minutes."]}}